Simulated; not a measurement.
{"material": "amorphous Ge₂₅Sb₁₈Se₅₇", "nominal_atomic_percent": {"Ge": 25.0, "Sb": 18.0, "Se": 57.0}, "how_its_cells_were_made": "A learned potential (a NEP) cooled 6 melts of about 100 atoms (starting temperature 1200 K) at 0.7 K/ps, under 0.3 GPa, and another, PET-MAD, annealed them. VASP, in r²SCAN+rVV10 without spin, then relaxed each glass's atoms and volume at 0 K. The melts were cooled under a load, which was chosen to bring six trial glasses near their measured densities. So fast a quench leaves more disorder than a real glass has, and the composition may really crystallise or unmix.", "cell": "Number 3 of 6. One cell's values scatter about the glass's.", "atoms_in_the_cell": {"Ge": 25, "Sb": 18, "Se": 57}, "structure": {"method": "A learned potential's quench, last relaxed in r²SCAN+rVV10 by our DFT code.", "cubic_cell_side_angstrom": 14.346, "positions_angstrom": {"Ge": [[7.68, 3.9, 13.01], [1.85, 1.97, 4.32], [7.21, 8.52, 1.6], [8.74, 12.34, 11.12], [4.19, 6.7, 0.85], [4.05, 12.94, 13.76], [5.27, 6.96, 4.32], [0.88, 13.53, 6.82], [13.24, 2.0, 1.9], [14.05, 6.21, 8.4], [12.11, 9.48, 7.99], [10.68, 8.27, 9.7], [3.3, 10.74, 11.3], [9.74, 2.13, 10.27], [10.73, 5.02, 7.15], [2.87, 8.37, 2.59], [8.87, 10.19, 9.71], [5.23, 9.5, 9.16], [9.72, 10.38, 14.05], [6.51, 3.88, 10.68], [11.58, 7.85, 14.13], [12.07, 13.48, 9.18], [9.88, 2.82, 3.74], [6.87, 12.86, 6.22], [10.83, 4.26, 0.14]], "Sb": [[4.67, 0.55, 7.9], [4.89, 3.15, 6.48], [0.52, 6.58, 0.02], [1.15, 12.34, 10.97], [6.73, 14.3, 11.59], [0.22, 10.68, 2.29], [8.13, 10.67, 7.17], [1.32, 9.25, 6.08], [8.04, 0.72, 3.71], [0.73, 14.2, 14.22], [2.81, 3.18, 12.65], [4.13, 6.51, 11.69], [9.67, 11.52, 3.78], [13.44, 2.45, 8.59], [6.68, 7.14, 6.58], [8.68, 6.67, 3.02], [12.8, 9.17, 5.36], [2.41, 3.67, 7.89]], "Se": [[13.11, 4.73, 9.99], [6.1, 14.06, 14.09], [12.99, 11.5, 4.2], [10.41, 12.29, 12.88], [13.01, 0.73, 10.67], [14.27, 11.96, 13.21], [2.94, 6.63, 4.38], [5.48, 9.12, 3.22], [1.2, 14.02, 4.52], [6.14, 7.59, 14.02], [12.58, 2.72, 14.06], [2.51, 8.02, 13.71], [8.01, 0.65, 6.29], [4.55, 10.67, 13.33], [11.54, 9.8, 1.15], [4.81, 11.76, 9.68], [9.08, 3.4, 1.49], [9.44, 6.29, 8.66], [7.76, 10.8, 0.94], [5.19, 5.47, 9.43], [2.0, 6.21, 7.78], [11.76, 6.08, 1.37], [0.78, 3.39, 5.85], [0.05, 8.02, 2.37], [5.11, 9.24, 6.82], [7.63, 2.67, 8.99], [3.18, 8.61, 10.09], [4.53, 13.25, 5.95], [1.17, 2.7, 2.11], [8.53, 8.27, 5.12], [10.3, 13.94, 3.13], [14.14, 8.48, 9.04], [3.01, 13.98, 11.86], [4.65, 2.28, 11.02], [4.16, 2.42, 4.12], [2.27, 10.56, 3.98], [11.08, 2.67, 7.47], [12.46, 11.23, 9.78], [9.98, 4.83, 12.36], [12.78, 5.99, 6.36], [8.59, 1.5, 12.51], [4.64, 4.51, 13.89], [10.27, 11.81, 6.35], [7.11, 12.23, 3.91], [6.44, 5.36, 3.0], [12.28, 3.02, 3.8], [9.52, 8.23, 13.01], [2.72, 13.31, 1.34], [12.85, 14.08, 6.97], [7.07, 8.64, 10.32], [9.67, 13.91, 9.37], [13.35, 7.72, 12.6], [1.86, 5.23, 11.39], [9.21, 4.63, 5.31], [13.23, 13.97, 1.68], [1.44, 11.38, 7.59], [2.07, 0.45, 8.45]]}}, "density": {"method": "The volume that VASP's r²SCAN+rVV10 gave after the learned potential's quench.", "known_error": "It was about 4% under the measured density in 32 chalcogenide glasses and films.", "g_per_cm3": 4.79}, "thermal_conductivity": {"method": "Calculated by the harmonic theory of Allen and Feldman, in r²SCAN+rVV10 without spin, by our plane-wave PAW DFT code. That relaxed the cell's atoms again at its volume, to 0.003 eV/Å, and found its force constants by perturbation theory, at 300 eV and Γ. They were interpolated to 4×4×4 wavevectors, with the long-ranged forces of the Born charges. A mode's diffusivity sums its couplings to the others by the heat flux, and we gave that sum's delta function a Gaussian's standard deviation of 0.37 meV, which is four spacings of the lower half of the modes. The modes have Bose–Einstein statistics, and the structure is frozen at every temperature. Anharmonicity, the long free paths of sound waves, any electrons' heat and a film's interfaces are left out.", "known_error": "It usually reads low, and it failed its check on changes. For about 35 chalcogenide glasses and films at room temperature, it gave a median of about 0.75 of the measured value, and 0.6 to 1.15 for eight in ten. Most bulk selenides read about 0.7, as did Ge₂Sb₂Te₅, the best-measured film, while one laboratory's films and two Te-rich glasses mostly read high. It followed the changes among bulk Ge–Ga–Se glasses, but among like tellurides it did worse than assuming none. Other temperatures are unchecked, and many such glasses soften or crystallise below 600 K.", "at_300_k_w_per_m_k": 0.161, "along_x_y_and_z_at_300_k_w_per_m_k": [0.17, 0.173, 0.139], "by_temperature_w_per_m_k": {"100 K": 0.145, "150 K": 0.154, "200 K": 0.158, "250 K": 0.16, "300 K": 0.161, "400 K": 0.162, "500 K": 0.162, "600 K": 0.163}}, "dielectric_response": {"method": "Perturbation theory in r²SCAN+rVV10 by our DFT code, on one shifted k-point, with the ions' part from the harmonic modes at Γ. One soft mode can dominate that part in a cell.", "known_error": "These weren't checked against measurements, and defect levels in a quenched cell's gap can inflate them. In 99 chalcogenide cells the electronic constant was a median 6% above that of a method in VASP, and the static one 9%. In this cell, the program warned that the k-points may be too few for this response.", "electronic_dielectric_constant": 9.25, "static_dielectric_constant": 16.8, "mean_born_charges_e": {"Ge": 2.26, "Sb": 2.35, "Se": -1.73}}, "run_times": ["r²SCAN+rVV10 relaxation, perturbation theory with a field and Allen–Feldman sums in our DFT code (100 atoms): 998 s on 16 vCPUs (AMD EPYC)."]}